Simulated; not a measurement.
{"formula": "CuGa3P2Se2", "space_group": "P-4m2", "property": "Seebeck coefficient against doping and temperature", "of": {"carriers": "electrons"}, "method": {"name": "Boltzmann equation at a constant relaxation time, on r²SCAN's bands with spin–orbit coupling", "program": "The DFT code and BoltzTraP2 26.3.1", "known_error": "In our tests on 18 doped crystals with gaps under 1 eV in r²SCAN, it missed 76 measured coefficients by 24 μV/K in the median, and nine in ten by under 100. Our checks add no k-points between the lines that a note describes, so a value can occasionally be off by several times what they show, above all where many bands cross near an edge, as in a supercell."}, "notes": ["Each mass is that of one parabolic band with as many electrons and the same conductivity or Seebeck coefficient. Those are of the electrons alone, and count the undoped crystal's own among them.", "The values without an axis are for grains of all orientations side by side.", "While one sign of carrier conducts, the coefficient depends on how the relaxation time changes with energy, and not on its length. The second set of values has scattering in proportion to the density of states, which in doped crystals missed measurements by more, nearly always falling short, and sometimes had the wrong sign.", "Doping only moves the Fermi level in the static crystal's bands, which is crude at 10²¹ per cm³. Phonon drag and polarons are left out, and whether the crystal can be so doped or so heated isn't calculated.", "The remaining notes are on the crystal's structure and ground state.", "r²SCAN puts Cu's and Ag's filled d levels too high, so such a compound's gap is typically 0.6 to 1.1 eV too narrow, and can close."], "caution": "Some of these results are doubtful; see the notes after them.", "values": {"net_doping_per_cm3": [1e+18, 1e+19, 1e+20, 1e+21], "seebeck_coefficient_microvolt_per_K": {"300 K": [-279, -154, -62, null], "600 K": [-442, -262, -127, -77], "900 K": [-488, -349, -192, -107]}, "seebeck_coefficient_with_scattering_by_density_of_states_microvolt_per_K": {"300 K": [-170, -27, -22, null], "600 K": [-296, -121, -39, -6], "900 K": [-371, -198, -65, -7]}, "seebeck_coefficient_by_axis_microvolt_per_K": {"a": {"300 K": [-279, -155, -65, null], "600 K": [-445, -266, -133, -81], "900 K": [-487, -358, -202, -112]}, "c": {"300 K": [-278, -152, -57, null], "600 K": [-433, -252, -110, -57], "900 K": [-490, -326, -164, -83]}}, "conductivity_over_relaxation_time_1e18_per_ohm_m_s": {"300 K": [0.2, 1.6, 12, null], "600 K": [0.14, 1.4, 11, 71], "900 K": [0.14, 1.1, 9.8, 68]}, "conductivity_over_relaxation_time_by_axis_1e18_per_ohm_m_s": {"a": {"300 K": [0.21, 1.7, 13, null], "600 K": [0.15, 1.4, 12, 87], "900 K": [0.15, 1.2, 11, 84]}, "c": {"300 K": [0.18, 1.4, 9.9, null], "600 K": [0.13, 1.2, 8.8, 37], "900 K": [0.11, 0.92, 7.4, 36]}}, "undoped_seebeck_coefficient_microvolt_per_K": {"600 K": -516, "900 K": -370}, "undoped_seebeck_coefficient_with_scattering_by_density_of_states_microvolt_per_K": {"600 K": -666, "900 K": -443}, "undoped_seebeck_coefficient_by_axis_microvolt_per_K": {"a": {"600 K": -465, "900 K": -332}, "c": {"600 K": -656, "900 K": -486}}, "undoped_conductivity_over_relaxation_time_1e18_per_ohm_m_s": {"600 K": 0.002, "900 K": 0.062}, "undoped_conductivity_over_relaxation_time_by_axis_1e18_per_ohm_m_s": {"a": {"600 K": 0.0022, "900 K": 0.07}, "c": {"600 K": 0.0016, "900 K": 0.045}}, "undoped_carriers_of_each_sign_per_cm3": {"600 K": 1.1e+16, "900 K": 4.4e+17}, "fermi_level_above_the_conduction_band_bottom_eV": {"300 K": [0.0, 0.08, 0.23, null], "600 K": [-0.1, 0.03, 0.2, 0.5], "900 K": [-0.23, -0.05, 0.16, 0.47]}, "conductivity_mass_in_electron_masses": {"300 K": [0.14, 0.17, 0.24, null], "600 K": [0.2, 0.21, 0.26, 0.4], "900 K": [0.24, 0.25, 0.29, 0.41]}, "seebeck_mass_in_electron_masses": {"300 K": [0.19, 0.29, 0.46, null], "600 K": [0.33, 0.38, 0.52, 1.3], "900 K": [0.48, 0.5, 0.64, 1.3]}, "highest_power_factor_over_relaxation_time_1e10_W_per_m_K2_s": {"300 K": 13, "600 K": 42, "900 K": 77}, "doping_at_that_power_factor_per_cm3": {"300 K": 9e+20, "600 K": 1e+21, "900 K": 1e+21}, "seebeck_coefficient_at_that_power_factor_microvolt_per_K": {"300 K": -45, "600 K": -77, "900 K": -107}, "with_a_coefficient_of_at_least_100_microvolt_per_K": {"highest_power_factor_over_relaxation_time_1e10_W_per_m_K2_s": {"300 K": 4.9, "600 K": 22}, "doping_at_that_power_factor_per_cm3": {"300 K": 4e+19, "600 K": 2e+20}, "seebeck_coefficient_at_that_power_factor_microvolt_per_K": {"300 K": -101, "600 K": -100}}, "gap_of_these_bands_eV": 0.83}, "structure": {"cell": {"a": 3.884, "c": 11.143}, "sites": [["Cu", "1a", 0, 0, 0], ["Ga", "1d", 0, 0, 0.5], ["Ga", "2f", 0.5, 0.5, 0.2578], ["P", "2g", 0, 0.5, 0.3783], ["Se", "2g", 0, 0.5, 0.8745]], "relaxed_in": "r²SCAN", "starting_structure": "a calculated one, made by putting other elements into a structure from the Materials Project or the Crystallography Open Database and relaxing it with the learned potential PET-OMat"}, "ground_state": {"method": "r²SCAN", "program": "dft", "energy_above_hull_meV_per_atom": 8, "magnetic_order": "none"}, "notes_on_the_results": {"notes": ["The undoped crystal's own electrons and holes change the coefficient by 10 μV/K or more up to 10¹⁸ per cm³ at 900 K, and the second set's often at heavier doping and lower temperature too. Those values hang on the gap, and on giving electrons and holes the same relaxation time. r²SCAN usually makes a gap too narrow. HSE06 gives these bands a gap of 1.53 eV.", "The bands have a gap of 0.83 eV, against a gap of 0.85 eV without spin–orbit coupling.", "Within 0.3 eV of their bottom, the conduction bands have minima at Γ (one valley) and at X (2 valleys, 0.08 eV higher). Valleys with a barrier of under 15 meV between them count as one. Where two bands cross, the interpolation can make the crossing look like a valley.", "The sums count the calculated bands' states within 1.2 eV of the band edges, with BoltzTraP2's limit on the Fermi function's argument (fd._FD_XMAX) set to 60. For the second set, our script finds the mean squared velocity at each energy in bins of 0.005 meV, on up to eight randomly shifted k-meshes.", "BoltzTraP2 interpolated the bands from 937 k-points that symmetry leaves distinct, and misses further points near the edges by about 1 meV. The crystal's lattice planes lie up to 11.1 Å apart, so each k-point near a band edge was put on a line of 16 across the zone, at right angles to those planes. As a check, the sums were repeated with lines of half as many, and with a Fourier series that is smoother from one line to the next, each time with other random shifts. That changes the given tables of Seebeck coefficients and conductivities by 1% or less, with a coefficient's size taken as at least 86 μV/K and at most 500.", "The undoped values hang on the gap, and the coefficient above all on the assumption that electrons and holes have the same relaxation time. At 600 K they hold only for a perfect crystal, since a real one's defects can outnumber so few carriers. At 300 K so few carriers cross the gap that they aren't given.", "A null Seebeck coefficient at one doping is where the Fermi level would lie over 0.5 eV beyond the gap, which wasn't calculated.", "The highest power factor is sought among the dopings of 10¹⁷ to 10²¹ per cm³ that give the coefficient the carriers' own sign, and leave the Fermi level within 0.5 eV of the gap. At 600 and 900 K it is still rising at one of those limits. At 300 and 600 K its coefficient is under 100 μV/K in size, so the carriers' own conduction of heat would leave a poor thermoelectric."]}, "run_times": {"this_property": ["r²SCAN+SOC single point with band energies, 4 runs (8 atoms, 128 k-points): from 15 s (bands at 20 k-points) to 44 s (bands at 148 k-points) on 16 vCPUs (AMD EPYC), summing to 1.8 min.", "r²SCAN+SOC single point with band energies, 3 runs (8 atoms, 128 k-points): from 5.7 min (bands at 220 k-points) to 7.0 min (bands at 221 k-points) on 4 vCPUs (Intel Xeon), summing to 19 min.", "BoltzTraP2, band interpolation and Boltzmann transport, 3 runs (8 atoms, 12 bands): from 40 s (540 irreducible k-points) to 55 s (937 irreducible k-points) on 4 vCPUs (AMD EPYC), summing to 2.2 min.", "BoltzTraP2, band interpolation and search for valleys (8 atoms, 12 bands, 281 irreducible k-points): 11 s on 4 vCPUs (AMD EPYC).", "Together these used 1.9 vCPU-hours."]}}